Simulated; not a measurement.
{"formula": "Y2InGa9", "space_group": "P4/mmm", "property": "plasma frequency and Fermi velocity", "method": {"name": "r²SCAN", "program": "The DFT code and BoltzTraP2 26.3.1", "known_error": "In our tests on 28 metals, its plasma frequencies missed the measured ones by 13% in the median and were mostly too high, most of all in the magnets Fe and FeSn, at 1.7 and 2.6 times the measured."}, "notes": ["BoltzTraP2 interpolated the bands from 1496 irreducible k-points. The sums over the Fermi surface are at 300 K, without spin–orbit coupling. The plasma frequency is Drude's, unscreened. All electrons are taken to have one mean free path λ, which isn't calculated. Correlations that make electrons heavier are left out."], "values": {"plasma_frequency_eV": 5.86, "rms_fermi_velocity_1e5_m_per_s": 7.93, "resistivity_times_mean_free_path_1e-16_ohm_m2": 12.0, "lowest_plasma_frequency_eV": 5.13, "highest_plasma_frequency_eV": 6.2, "resistivity_times_mean_free_path_along_best_axis_1e-16_ohm_m2": 11.0, "resistivity_times_mean_free_path_along_worst_axis_1e-16_ohm_m2": 14.7}, "structure": {"cell": {"a": 4.238, "c": 13.072}, "sites": [["Y", "2g", 0, 0, 0.3374], ["In", "1a", 0, 0, 0], ["Ga", "1c", 0.5, 0.5, 0], ["Ga", "2e", 0, 0.5, 0.5], ["Ga", "2h", 0.5, 0.5, 0.344], ["Ga", "4i", 0, 0.5, 0.1673]], "relaxed_in": "r²SCAN", "starting_structure": "a calculated one from the Alexandria database"}, "ground_state": {"method": "r²SCAN", "program": "dft", "energy_above_hull_meV_per_atom": 129, "magnetic_order": "none"}, "notes_on_the_results": {"notes": ["The plasma frequency is 6.20 eV in the ab plane and 5.13 along c, with a root mean square of 5.86. On their own k-mesh, these sums have 0.41 states per eV and atom at the Fermi level.", "The resistivity times λ is 11.0 × 10⁻¹⁶ Ω m² in the ab plane and 14.7 along c, with a harmonic mean of 12.0."]}, "run_times": {"this_property": ["r²SCAN single point with band energies (12 atoms, 243 k-points, bands at 45 k-points): 25 s on 4 vCPUs (Intel Xeon).", "r²SCAN single point with band energies, 8 runs (12 atoms, 243 k-points): from 12 s (bands at 98 k-points) to 53 s (bands at 1,496 k-points) on 16 vCPUs, summing to 3.7 min.", "BoltzTraP2, band interpolation and Boltzmann transport, 5 runs (12 atoms, 8 bands): from 7 s (45 irreducible k-points) to 27 s (1,496 irreducible k-points) on 4 vCPUs (AMD EPYC), summing to 61 s.", "Together these used 65 vCPU-minutes."]}}